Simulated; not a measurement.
{"formula": "Ti2Co2Ir2GaAl", "space_group": "P-4m2", "property": "surface energy and work function", "of": {"face": "(1 0 1)", "terminations": ["half a plane of Co, with GaAl at 0.87 Å beneath it as cut", "half a plane of Co, with 2 Ti at 0.86 Å beneath it as cut"]}, "method": {"name": "r²SCAN on a slab", "program": "dft", "known_error": "In our r²SCAN tests on four faces of Fe and Ni, work functions were 0.25 to 1.0 eV too low, and Fe's mean surface energy matched measurement; other magnets' are untested."}, "notes": ["The slab was started in the crystal's magnetic order, and no other was tried at the face.", "The surface stress is rough: in our test on one face of a metal, it went from 0.8 to 1.9 N/m with the mesh and the thickness.", "The moments are sizes, for each element's outermost atoms, however deep those lie. Each is within a sphere whose radius is about 0.4 of its atom's shortest bond, so a change in that bond at the face changes the value by that alone.", "The cut leaves half of one plane on each side, and a face that ends in a whole plane can have very different values.", "The slab's two sides differ, so its energy and stress are their means, and any pair of numbers is in the order of the terminations.", "The slab is bare and stoichiometric. A learned potential (PET-OMat) chose its cut and starting positions, from which r²SCAN relaxed it, with its middle held. A reconstruction may have been missed, and no other thickness was tried.", "The values leave out spin–orbit coupling.", "The remaining notes are on the crystal's structure and ground state.", "r²SCAN can give a metal moments that are too large, or that the real one lacks, and can choose the wrong order."], "structure": {"cell": {"a": 4.235, "c": 6.01}, "sites": [["Ti", "1a", 0, 0, 0], ["Ti", "1c", 0.5, 0.5, 0.5], ["Co", "2g", 0, 0.5, 0.2502], ["Ir", "2g", 0, 0.5, 0.7467], ["Ga", "1b", 0.5, 0.5, 0], ["Al", "1d", 0, 0, 0.5]], "relaxed_in": "r²SCAN", "starting_structure": "a calculated one from the Open Quantum Materials Database", "slab": {"atoms": 24, "thickness_A": 10.4, "surface_cell": {"a": 4.24, "b": 7.35, "gamma": 90.0}}}, "values": {"mean_surface_energy_J_per_m2": 2.45, "work_function_eV": [4.21, 3.69], "mean_tensile_surface_stress_averaged_over_directions_N_per_m": 1.7, "outer_atoms_move_out_from_slab_middle_A": [{"Co": -0.27}, {"Co": -0.28}], "moment_within_spheres_of_topmost_atoms_μB": [{"Co": 1.89}, {"Co": 1.73}], "their_moment_within_spheres_in_the_crystal_μB": [{"Co": 1.44}, {"Co": 1.44}]}, "ground_state": {"method": "r²SCAN", "program": "dft", "energy_above_hull_meV_per_atom": 0, "magnetic_order": "antiferromagnetic"}, "notes_on_the_results": {"notes": ["The cut breaks 19.3 Co–Ir (2.99 to 3.03 Å), 12.8 Ti–Co (2.60 Å), 9.6 Co–Ga (2.60 Å), 9.6 Ti–Al (2.99 to 3.01 Å), 9.6 Ti–Ga (2.99 to 3.01 Å), 6.4 Ti–Ir (2.59 to 2.61 Å), 3.2 Co–Al (2.60 Å), 3.2 Ir–Al (2.59 Å) and 3.2 Ir–Ga (2.61 Å) bonds per nm², for the two new faces together.", "Another cut of this face gives 2.43 J/m², as the mean of its two sides."]}, "run_times": {"this_property": ["The learned potential PET-OMat, first guess at the structure, which DFT may not use (8 atoms): 11 s on 4 vCPUs (AMD EPYC).", "The learned potential PET-OMat, screening and relaxations of candidate slabs, 4 runs (at most 96 atoms): from 20 s (1 face) to 2.2 min (13 faces) on 16 vCPUs (AMD EPYC), summing to 3.7 min.", "r²SCAN relaxation in a fixed cell, 5 runs (spin-polarised, cell with vacuum): from 45 s (16 atoms, 81 k-points, 5 steps) to 3.8 min (32 atoms, 49 k-points, 6 steps) on 16 vCPUs, summing to 10 min.", "r²SCAN single point, 9 runs (spin-polarised): from 55 s (8 atoms, 1,872 k-points) to 6.8 min (24 atoms, 104 k-points, cell with vacuum) on 16 vCPUs, summing to 19 min.", "Together these used 8.9 vCPU-hours.", "These runs were for 5 cuts of its faces together."]}}